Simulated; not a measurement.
{"formula": "TeBr4", "space_group": "C2/c", "property": "relaxed structure and formation energy", "method": {"name": "r²SCAN+rVV10", "program": "dft", "known_error": "On crystals of molecules or chains in our tests, it missed measured formation enthalpies by 0.07 eV per atom and volumes by 3% on average. Its competing phases and elements may have used any of our builds. Put on one zero, their energies agreed within 0.13 meV per atom in nine of ten, but about one magnetic run in fifty ended in another state."}, "notes": ["A learned potential took the relaxation's first steps, and DFT finished it. No distortion of lower symmetry was looked for, except any that an order of spins or orbitals brings, so the crystal may be unstable against one.", "The values with spin–orbit coupling rest on a further run, with no atom moved. All the others leave it out.", "The hull is built from a list of measured and predicted phases of these elements, in the same method. Most of those were relaxed by a learned potential and then loosely by DFT, which in a few left the potential's cell as it was.", "A label such as Br1 counts that element's sites, in the structure's order.", "The gap of a halide in r²SCAN+rVV10 is typically 25 to 35% too narrow, by our tests.", "With spin–orbit coupling a gap in r²SCAN+rVV10 is usually too narrow, so it needn't be nearer the real one than the gap without."], "values": {"formation_energy_eV_per_atom": -0.398, "energy_above_hull_meV_per_atom": 0, "cohesive_energy_eV_per_atom": 2.08, "band_gap_eV": 2.43, "gap_is_direct": false, "least_direct_gap_eV": 2.5, "density_g_per_cm3": 4.45, "volume_Å3_per_atom": 33.4, "magnetic_order": "none", "formation_energy_with_spin_orbit_eV_per_atom": -0.39, "band_gap_with_spin_orbit_eV": 2.17, "least_direct_gap_with_spin_orbit_eV": 2.31, "dimensions_of_bonding": 1, "is_polar": false, "nearest_neighbours_Å": {"Te–Br": 2.52}, "neighbours": {"Te": "6 Br (2 at 2.52, 2 at 2.74 and 2 at 3.04 Å)", "Br1": "1 Te at 2.52 Å", "Br2": "2 Te at 2.74 and 3.04 Å (94° apart)"}, "lowest_mixture_of_other_formulas": [{"formula": "Te2Br6", "space_group": "Cm", "share_of_atoms": 0.8, "formation_energy_eV_per_atom": -0.35, "structure_is_from": "OQMD"}, {"formula": "Br2", "share_of_atoms": 0.2}], "energy_above_that_mixture_meV_per_atom": -118}, "measured": ["Measured: cohesive energy 1.76 eV per atom (heats of formation).", "Measured: density 4.31 g/cm³ (monoclinic, 288 K).", "Measured: formation enthalpy -48.3 kcal/mol.", "Measured: formation enthalpy -190.4 kJ/mol (298.15 K)."], "structure": {"cell": {"a": 12.484, "b": 7.832, "c": 6.833, "beta": 90.17}, "sites": [["Te", "4e", 0, 0.1582, 0.25], ["Br", "8f", 0.1242, 0.3733, 0.096], ["Br", "8f", 0.1295, 0.1308, 0.5726]], "relaxed_in": "r²SCAN+rVV10", "before_relaxation": {"source": "a calculated one from the Open Quantum Materials Database", "space_group": "C2/c", "cell": {"a": 12.911, "b": 8.018, "c": 6.936, "beta": 90.42}, "sites": [["Te", "4e", 0, 0.1535, 0.25], ["Br", "8f", 0.122, 0.3659, 0.1011], ["Br", "8f", 0.1252, 0.1273, 0.5717]]}}, "notes_on_the_results": {"notes": ["Through its 6 Br, Te shares edges with 2 Te.", "The strongest bonds, judged by their lengths, form chains, and the shortest contact between those is Br–Br at 3.68 Å.", "The formation energy is relative to trigonal Te and solid Br₂.", "Another structure of this formula, one built by analogy with a form of TeI₄, in space group I4_1/amd, made of separate Te₄Br₁₆ molecules, lies 4 meV per atom below the crystal, which counts as a tie, and has nearly the same volume.", "No moments survive from a start with parallel spins.", "The band gap is indirect, from a point near k = (0, 0.5, 0) to Γ. The least direct gap lies at a point near k = (0, 0.42, 0). Here k is in the reciprocal axes of the conventional cell."]}, "run_times": {"relaxation_and_ground_state": ["The learned potential PET-MAD, first guess at the structure, which DFT may not use (10 atoms): 12 s on 4 vCPUs (AMD EPYC).", "r²SCAN+rVV10 single point, 2 runs (10 atoms): 4 s (24 k-points) and 7 s (30 k-points, spin-polarised) on 4 vCPUs (AMD EPYC).", "r²SCAN+rVV10 relaxation, 2 runs (10 atoms): 10 s (30 k-points, 8 steps) and 11 s (135 k-points, 2 steps) on 16 vCPUs (AMD EPYC).", "r²SCAN+rVV10 single point with band energies (10 atoms, 30 k-points, bands at 68 k-points): 8 s on 16 vCPUs (AMD EPYC).", "r²SCAN+rVV10 single point with band energies (10 atoms, 30 k-points, bands at 23 k-points): 7 s on 4 vCPUs (AMD EPYC).", "r²SCAN+rVV10+SOC single point with band energies, 2 runs (10 atoms, 24 k-points): 7 s (bands at 11 k-points) and 9 s (with a search for the band edges over many further k-points) on 16 vCPUs.", "Together these used 14 vCPU-minutes."]}}